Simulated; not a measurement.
{"material": "amorphous SiO₂/largely crystalline HfO₂ with an oxide layer of 75% Ta and 25% Dy", "family": "dipole layers between amorphous silica and largely crystalline hafnia", "design": {"dopant": "Dy", "codopant": "Ta", "share": 75}, "added_cations_1e14_per_cm2": {"Dy": 1.81, "Ta": 5.44}, "method": "Learned potentials made this structure. NEP89 quenched the two films, and PET-MAD relaxed them, and then, with every mass set to 25 u, melted the middle of the stack at 5000 K, held it at 3200 K for 4.5 ps, cooled it to 1400 K in 9 ps and then to 100 K, and relaxed it. r²SCAN in our DFT code at 500 eV (PAW, Γ point, dipole correction) then relaxed it for up to 12 steps, towards 0.12 eV/Å. Atoms tagged 0 stayed where the potentials put them, and those tagged 2 moved as one body. The undoped stacks' and crystalline oxides' values were calculated beforehand in our DFT code, with the same PAW files. A threshold shift is the vacuum step of a blank, which is the same stack with a layer of HfO₂, less this stack's. The learned potential is poor for open 4f shells, so it melted Y in place of Dy, and only the DFT relaxation tells the two apart. There Dy is trivalent, with its 4f electrons held in the core, so their levels are left out of the gap.", "check_against_measurements": "This method missed its check: for six elements, differences between mean shifts were 0.32 V off, where 0.25 was allowed and predicting no change gives 0.44. That supports a large change's direction, and not its size. The other quantities are unchecked. Measured with Dy alone, in other stacks: about −0.25 V from a 1 nm cap, of which an unknown share reached the interface (Van Elshocht et al., Journal of Vacuum Science and Technology B 27, 209, 2009).", "limits": "There is no silicon channel, gate metal or fixed charge, and the layer was put at the interface by hand. The potentials have no explicit long-range electrostatics. PET-MAD's energies favour large dipoles more than r²SCAN's do, so it probably exaggerates differences between layers. The slab's free faces can set its gap. The melt's height is fixed by an assumed volume for each oxide, which the added thickness mostly repeats.", "note": "This is one small glass. Its step scatters from glass to glass by 0.6 to 1.2 V, depending on the layer, so only the mean of many is a prediction. A state's shares are as our DFT code divides it among the atoms, and another division would give other shares.", "caution": "Some of these results are doubtful; see the notes after them.", "zero_of_the_shifts": "The blank only adds HfO₂ to HfO₂, which should shift nothing, yet its vacuum step lies 0.26 ± 0.05 V from that of the stack with no layer, for an unknown cause. So the zero of these shifts is unsure by about that much, and those from the blank were mostly more negative than the measured ones. This layer's mean shift is negative from the blank and positive from the stack with no layer, so the calculation doesn't show which way it moves a threshold.", "threshold_shift_of_all_cells_V": {"mean": -0.129, "standard_error": 0.079, "cells": 127, "mean_from_the_stack_with_no_layer": 0.136}, "r2SCAN": {"vacuum_step_hafnia_less_silica_eV": -1.589, "slab_gap_eV": 3.893, "highest_filled_state_shares": {"O": 0.96, "Si": 0.0, "Hf": 0.04, "Ta": 0.01, "Dy": 0.0}, "lowest_empty_state_shares": {"O": 0.36, "Si": 0.01, "Hf": 0.06, "Ta": 0.57, "Dy": 0.01}, "threshold_shift_V": -0.236, "largest_force_left_eV_per_angstrom": 0.099, "dopants": {"Dy": {"effective_coordination_number": 4.93, "oxygen_bond_angstrom": 2.238, "share_of_its_oxygens_on_Si": 0.27, "share_of_its_oxygens_on_Hf": 0.82}, "Ta": {"effective_coordination_number": 5.37, "oxygen_bond_angstrom": 1.968, "share_of_its_oxygens_on_Si": 0.19, "share_of_its_oxygens_on_Hf": 0.7}}, "Si_O_Si_bridges": 43, "oxygens_on_one_Si": 10, "O_O_bonds": 0}, "structure_from_the_learned_potentials": {"cell_angstrom": [10.5, 10.5, 29.0], "elements": "O Si O O O O O O Si Si O O O Si O O O Si O O Si O O O Si Si O Si Si Si Si O O O O O O Si Si O Si O Si O O O O O Si Si O O O Si O O O Si O O Si O Si O O Si Si O O O O O Hf O O O Hf O O O O O O O O O Hf O Hf O O O O O O O Hf O O O O O Hf O Hf O O O Hf O Hf Hf Hf O O O Hf O Hf Hf O O O Hf Hf O Hf O Hf O O Hf O O O Hf O Hf Hf Hf O Hf O O O Ta Ta Ta O O O O O O O O Ta O Dy O O Dy O Ta O O Ta O O O", "tags": "11000011000111110101000110110001100010001001010111000100100101010110100021211122221122221212212211122111121222221212111121122122212211111212211111111111111111111111111111", "positions_angstrom": [[1.496, 1.112, 13.705], [0.762, 1.215, 9.263], [7.84, 9.416, 5.597], [8.157, 5.403, 7.386], [1.144, 0.239, 5.844], [3.814, 4.537, 5.584], [6.29, 9.082, 10.441], [6.749, 0.968, 9.633], [5.002, 1.686, 6.119], [2.759, 5.348, 6.547], [5.724, 2.92, 5.373], [3.266, 8.765, 10.993], [4.316, 0.097, 9.559], [6.552, 8.947, 12.036], [7.052, 4.916, 11.414], [4.026, 9.49, 20.328], [7.448, 3.324, 8.895], [8.671, 4.949, 11.38], [1.737, 1.59, 7.966], [1.251, 3.322, 18.731], [8.158, 5.497, 5.758], [0.932, 2.723, 5.646], [3.029, 6.828, 5.965], [9.214, 4.806, 9.851], [9.471, 7.909, 11.603], [9.995, 9.21, 8.649], [9.775, 8.525, 10.124], [3.223, 10.374, 10.738], [6.322, 9.556, 6.163], [4.019, 7.942, 6.581], [8.679, 4.283, 8.436], [5.149, 5.735, 9.972], [9.438, 6.309, 11.758], [1.177, 5.092, 6.446], [6.14, 9.698, 7.781], [0.122, 8.522, 5.601], [0.128, 8.365, 12.65], [4.744, 5.787, 8.443], [5.435, 4.437, 5.828], [9.903, 0.354, 8.699], [5.556, 4.515, 10.969], [5.652, 0.36, 5.502], [0.051, 3.935, 6.223], [4.655, 4.498, 12.287], [9.838, 3.474, 7.618], [5.295, 3.138, 10.142], [8.956, 8.503, 7.637], [8.003, 8.284, 12.171], [3.674, 8.061, 12.373], [6.194, 2.353, 9.026], [4.578, 7.365, 8.017], [5.369, 8.294, 5.749], [9.338, 4.465, 5.27], [7.508, 0.525, 14.099], [8.583, 6.984, 5.358], [2.973, 9.179, 6.49], [0.298, 2.336, 10.292], [1.333, 9.26, 6.447], [5.412, 1.902, 7.664], [2.031, 4.12, 12.532], [9.041, 8.372, 6.015], [6.658, 10.282, 12.93], [1.845, 1.586, 6.346], [5.505, 8.763, 17.352], [5.596, 4.886, 7.39], [3.255, 5.033, 12.918], [5.864, 10.15, 9.311], [3.397, 1.702, 5.936], [3.054, 6.582, 12.43], [3.217, 5.222, 8.129], [0.969, 8.95, 8.004], [6.674, 5.241, 5.129], [6.458, 7.698, 23.445], [6.316, 2.272, 20.008], [10.414, 5.96, 23.818], [1.409, 0.448, 19.086], [0.085, 4.515, 19.771], [6.246, 1.068, 17.896], [2.356, 9.456, 23.865], [5.161, 9.447, 23.814], [2.675, 4.201, 22.041], [10.456, 4.212, 21.855], [0.152, 8.092, 18.937], [3.826, 2.3, 20.161], [2.357, 5.95, 23.859], [7.931, 0.702, 22.054], [6.457, 0.699, 23.441], [7.603, 9.452, 23.871], [7.781, 2.525, 18.459], [10.462, 0.703, 21.858], [2.479, 7.887, 15.915], [10.407, 2.463, 23.809], [2.681, 0.701, 22.05], [7.322, 10.254, 15.567], [5.212, 7.693, 21.856], [7.934, 7.706, 22.06], [3.62, 9.355, 16.822], [3.546, 5.166, 14.532], [6.842, 6.896, 19.1], [5.204, 4.198, 21.848], [2.351, 2.455, 23.86], [2.77, 8.904, 13.496], [1.765, 7.707, 19.845], [9.061, 9.55, 20.339], [0.19, 0.842, 15.207], [10.464, 7.717, 21.865], [8.924, 5.111, 15.671], [7.928, 4.207, 22.048], [3.795, 5.95, 22.331], [7.598, 2.452, 23.86], [9.046, 5.956, 22.344], [1.207, 4.204, 23.438], [8.157, 3.52, 14.622], [5.21, 0.694, 21.853], [2.346, 0.492, 16.046], [5.16, 5.943, 23.81], [5.111, 7.806, 19.541], [6.409, 9.633, 19.541], [8.72, 7.79, 19.493], [2.282, 1.808, 17.874], [5.156, 2.451, 23.807], [4.34, 5.91, 20.126], [1.987, 3.896, 16.082], [1.213, 7.706, 23.448], [1.208, 0.705, 23.443], [0.344, 1.799, 16.977], [3.797, 9.451, 22.337], [7.603, 5.949, 23.869], [9.041, 2.456, 22.335], [4.085, 3.103, 17.65], [10.413, 9.464, 23.829], [3.791, 2.452, 22.33], [10.146, 2.899, 14.708], [8.258, 8.325, 17.574], [3.241, 7.94, 18.492], [4.929, 3.958, 19.631], [6.48, 4.182, 18.417], [6.453, 4.2, 23.436], [10.096, 0.63, 19.674], [9.05, 9.456, 22.349], [2.682, 7.704, 22.053], [10.407, 3.83, 16.626], [9.286, 2.464, 20.098], [9.193, 5.998, 20.266], [1.76, 0.275, 10.215], [4.397, 3.945, 15.93], [5.187, 0.662, 19.654], [7.157, 9.881, 17.383], [9.036, 3.871, 12.547], [3.659, 0.596, 12.187], [0.744, 5.717, 17.334], [3.924, 5.589, 16.933], [6.937, 2.028, 14.119], [1.004, 6.312, 14.598], [1.524, 5.852, 20.089], [9.152, 4.295, 18.256], [1.145, 8.14, 14.242], [6.198, 4.384, 15.627], [0.484, 2.743, 12.395], [4.048, 2.397, 14.737], [3.862, 0.399, 18.207], [7.479, 5.646, 17.212], [4.471, 10.06, 15.082], [2.166, 5.891, 16.176], [8.283, 2.714, 16.496], [5.279, 8.091, 12.621], [3.401, 0.746, 14.128], [9.117, 0.576, 13.918], [0.213, 9.293, 15.313], [8.662, 0.539, 18.222]]}, "structure_after_r2SCAN": {"cell_angstrom": [10.5, 10.5, 29.0], "elements": "O Si O O O O O O Si Si O O O Si O O O Si O O Si O O O Si Si O Si Si Si Si O O O O O O Si Si O Si O Si O O O O O Si Si O O O Si O O O Si O O Si O Si O O Si Si O O O O O Hf O O O Hf O O O O O O O O O Hf O Hf O O O O O O O Hf O O O O O Hf O Hf O O O Hf O Hf Hf Hf O O O Hf O Hf Hf O O O Hf Hf O Hf O Hf O O Hf O O O Hf O Hf Hf Hf O Hf O O O Ta Ta Ta O O O O O O O O Ta O Dy O O Dy O Ta O O Ta O O O", "tags": "11000011000111110101000110110001100010001001010111000100100101010110100021211122221122221212212211122111121222221212111121122122212211111212211111111111111111111111111111", "positions_angstrom": [[1.503, 1.045, 13.534], [0.731, 1.245, 9.219], [7.84, 9.416, 5.597], [8.157, 5.403, 7.386], [1.144, 0.239, 5.844], [3.814, 4.537, 5.584], [6.217, 9.008, 10.33], [6.712, 0.957, 9.652], [5.002, 1.686, 6.119], [2.759, 5.348, 6.547], [5.724, 2.92, 5.373], [3.22, 8.762, 10.862], [4.265, 0.105, 9.446], [6.508, 8.881, 11.909], [7.086, 4.876, 11.435], [4.331, 9.576, 19.886], [7.448, 3.324, 8.895], [8.707, 4.932, 11.322], [1.737, 1.59, 7.966], [1.488, 3.1, 18.852], [8.158, 5.497, 5.758], [0.932, 2.723, 5.646], [3.029, 6.828, 5.965], [9.224, 4.885, 9.797], [9.438, 7.864, 11.573], [9.995, 9.21, 8.649], [9.76, 8.509, 10.114], [3.189, 10.373, 10.627], [6.322, 9.556, 6.163], [4.019, 7.942, 6.581], [8.679, 4.283, 8.436], [5.22, 5.756, 9.95], [9.474, 6.265, 11.77], [1.177, 5.092, 6.446], [6.14, 9.698, 7.781], [0.122, 8.522, 5.601], [0.063, 8.343, 12.634], [4.744, 5.787, 8.443], [5.435, 4.437, 5.828], [9.903, 0.354, 8.699], [5.592, 4.524, 10.936], [5.652, 0.36, 5.502], [0.051, 3.935, 6.223], [4.659, 4.57, 12.227], [9.838, 3.474, 7.618], [5.292, 3.15, 10.125], [8.956, 8.503, 7.637], [7.92, 8.14, 12.071], [3.611, 8.092, 12.262], [6.193, 2.349, 9.023], [4.578, 7.365, 8.017], [5.369, 8.294, 5.749], [9.338, 4.465, 5.27], [7.55, 0.506, 13.838], [8.583, 6.984, 5.358], [2.973, 9.179, 6.49], [0.242, 2.427, 10.144], [1.333, 9.26, 6.447], [5.412, 1.902, 7.664], [2.047, 4.125, 12.408], [9.041, 8.372, 6.015], [6.706, 10.278, 12.665], [1.845, 1.586, 6.346], [5.547, 8.745, 17.113], [5.596, 4.886, 7.39], [3.231, 5.08, 12.789], [5.823, 10.156, 9.278], [3.397, 1.702, 5.936], [2.958, 6.624, 12.338], [3.217, 5.222, 8.129], [0.969, 8.95, 8.004], [6.674, 5.241, 5.129], [6.684, 7.756, 22.995], [6.526, 2.342, 19.624], [10.64, 6.017, 23.369], [1.616, 0.221, 18.653], [0.339, 4.639, 19.299], [6.434, 1.067, 17.548], [2.582, 9.513, 23.416], [5.387, 9.505, 23.365], [2.9, 4.258, 21.592], [10.681, 4.269, 21.405], [0.169, 7.938, 18.406], [4.062, 2.301, 19.729], [2.582, 6.008, 23.41], [8.156, 0.759, 21.604], [6.682, 0.756, 22.992], [7.828, 9.51, 23.422], [7.954, 2.558, 18.092], [10.687, 0.76, 21.408], [2.583, 7.842, 15.713], [10.632, 2.52, 23.359], [2.906, 0.758, 21.601], [7.318, 10.183, 15.25], [5.437, 7.75, 21.407], [8.159, 7.763, 21.611], [3.674, 9.379, 16.614], [3.563, 5.225, 14.397], [6.955, 6.859, 18.771], [5.43, 4.255, 21.399], [2.576, 2.512, 23.411], [2.717, 8.95, 13.368], [1.698, 7.843, 19.51], [9.402, 9.586, 19.891], [0.214, 0.832, 15.062], [10.689, 7.774, 21.416], [9.025, 5.098, 15.293], [8.153, 4.264, 21.599], [4.02, 6.007, 21.882], [7.823, 2.51, 23.41], [9.271, 6.013, 21.895], [1.433, 4.262, 22.989], [8.176, 3.484, 14.314], [5.436, 0.752, 21.404], [2.394, 0.492, 15.812], [5.385, 6.001, 23.361], [5.236, 7.803, 19.138], [6.73, 9.613, 19.152], [8.78, 7.827, 19.124], [2.463, 1.85, 17.666], [5.381, 2.508, 23.358], [4.514, 5.915, 19.704], [2.132, 3.867, 15.931], [1.438, 7.763, 22.999], [1.433, 0.762, 22.993], [0.454, 1.886, 16.828], [4.022, 9.509, 21.887], [7.828, 6.006, 23.42], [9.266, 2.513, 21.885], [4.271, 3.104, 17.316], [10.638, 9.521, 23.38], [4.017, 2.509, 21.881], [10.277, 2.858, 14.424], [8.293, 8.179, 17.141], [3.26, 7.98, 18.234], [5.14, 4.003, 19.204], [6.663, 4.2, 17.966], [6.678, 4.257, 22.987], [10.318, 0.702, 19.167], [9.275, 9.513, 21.899], [2.907, 7.761, 21.604], [10.49, 3.868, 16.198], [9.385, 2.455, 19.662], [9.34, 6.042, 19.838], [1.704, 0.333, 10.221], [4.533, 3.934, 15.616], [5.418, 0.7, 19.258], [7.299, 9.825, 17.078], [9.111, 3.766, 12.364], [3.691, 0.58, 12.039], [0.95, 5.545, 17.317], [4.113, 5.573, 16.742], [6.956, 1.999, 13.84], [1.015, 6.261, 14.62], [1.708, 5.981, 19.815], [9.296, 4.292, 17.848], [1.15, 8.087, 14.173], [6.324, 4.401, 15.239], [0.57, 2.669, 12.236], [4.108, 2.41, 14.483], [4.058, 0.486, 17.84], [7.628, 5.742, 16.833], [4.527, 10.047, 14.868], [2.336, 5.891, 16.102], [8.45, 2.65, 16.113], [5.213, 8.093, 12.54], [3.417, 0.726, 13.964], [9.166, 0.558, 13.728], [0.264, 9.275, 15.237], [8.85, 0.443, 17.741]]}, "notes_on_the_results": {"known_limit": "Where our DFT code holds a lanthanide's 4f shell in the core, it uses pslibrary's PAW files with an added f projector. That projector was set by agreement with VASP, so a repeat in VASP isn't wholly independent. "}, "run_times": ["melt and quench of 2 cells with the learned potential PET-MAD, 64 runs (170 atoms): 2,599 to 6,915 s each on 4 vCPUs (AMD EPYC, Intel Xeon).", "r²SCAN relaxation in our DFT code, 128 runs (170 atoms): 125 to 1,267 s each on 16 vCPUs (AMD EPYC, Intel Xeon).", "HSE06 single point in our DFT code, 4 runs (170 atoms): 543 to 1,200 s each on 16 vCPUs (AMD EPYC, Intel Xeon)."]}